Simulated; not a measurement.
{"property": "capture of carriers at a defect's level", "host": "4H-SiC", "formula": "SiC", "space_group": "P6_3mc", "defect": "Ag on a site of Si", "symbol": "Ag_Si", "level": "(+1/0)", "lies_on": "the hexagonal site of Si", "series": ["Capture at the levels of Ag_Si in 4H-SiC", "Capture at the (+1/0) level of Ag_Si in 4H-SiC, alone and with a neighbouring defect", "Capture at the (+1/0) level of defects on a site of Si in 4H-SiC", "Capture at the (+1/0) level of Ag on a group-IV site, in several hosts"], "method": "Every value is calculated by DFT, and not measured, in our plane-wave PAW DFT code. Each is under its method's name: the screened hybrid HSE06; DD-r²SCAN, which is r²SCAN with a share of 1/ε∞ = 0.151 of unscreened exact exchange; the middle-range hybrid HISS; or plain r²SCAN, whose gap is too narrow. The cell has 160 sites, on r²SCAN's lattice, with a shifted 2×2×2 k-mesh and smooth cutoffs centred on 390 eV (HSE06 and HISS) and 420 eV (DD-r²SCAN and r²SCAN). Each charge's start came from a search of many sites, shapes and spins in r²SCAN and HSE06. HSE06 relaxed those starts. To find two states that a downhill path joins, one charge's structure is then given the other charge and relaxed. Each method relaxed both states at those spins, and followed each along the line through the minima, with closed shells kept unpolarised. Lower electronic states were searched for at both minima's structures, and not at the other points. The points take a looser SCF tolerance than the default, which moved a test's energy by under 0.2 meV. Where the carrier leaves its orbital on the defect, the difference of the two curves is extended as a straight line. Levels have Kumagai and Oba's correction (Phys. Rev. B 89, 195205), and count from that method's own band edges. The ions beyond the cell are added, as a second vibration that a point charge displaces, to the relaxation energies, Huang–Rhys factors, light, barriers and cross-sections. Cross-sections follow Alkauskas, Yan and Van de Walle (Phys. Rev. B 90, 075202), on each method's anharmonic curves. All take HSE06's electron–phonon coupling with the bands within 26 meV of the edge, uncorrected for the cell's charge, and a point charge's Sommerfeld factor at HSE06's harmonic mean mass. That analysis is by our own code. There is no spin–orbit coupling, dispersion term, vibrational entropy or narrowing of the gap by vibrations.", "lab_check": {"result": "This kind missed most of the marks that were set before it was compared with measurements. Only its levels passed. The figures are HSE06's, mostly for Si, Ge and GaN, and no gate oxide or silicon nitride was checked.", "levels": "Passed in HSE06 and DD-r²SCAN, and missed in the other two. 55 of 57 were found, and missed by 0.13 eV on average (10% of the gap), and by up to 0.67. DD-r²SCAN's missed by 0.13, HISS's by 0.18 and r²SCAN's by 0.28. Differences within a host missed by 0.14 eV, which is 90% of their mean size, though those over 0.2 eV had the right sign in 93% of pairs. The only three in oxides (Ga₂O₃ and ZnO) were all about 0.4 eV too shallow (34 to 71% of their depth). HSE06's gaps of GaN and AlN are 8% too narrow, and the other hybrids' 5 to 16% too wide. Oxides' gaps may be further off.", "relaxation_energies": "Missed. 20 were too large by 0.17 eV on average (53% of the measured mean), as an offset and not a factor, and the other hybrids' were larger still. In GaN about 0.07 eV of that comes from how the measured ones are defined. Changes within a host were good to 28%, and those over 0.1 eV had the right sign in 96% of pairs. Ten phonon energies were 37% too low, largely as they leave out the ions beyond the cell.", "light": "Missed. All 16 energies were too low, by 0.45 eV on average (17%; DD-r²SCAN's missed by 12% and HISS's by 11%) and by up to 1.3 in ZnO, though changes over 0.2 eV within a host all had the right sign. Ten widths in GaN were within 11% on average, but their order was unreliable.", "cross_sections": "Missed badly. 30 of 44 got a value. The 16 that release under three times their relaxation energy were off by a median factor of 10, and by up to 10⁵. The other 14 were off by a median factor of about 6,000, and by up to 10¹⁰ or more, nearly all too low, as were all 7 at attractive centres.", "barriers": "Missed. The cross-sections' own had a value for only 11, which missed by 0.02 eV on average, or as much as their size. Of the 16 classical barriers on the curves, 8 were under 0.1 eV, and the rest were 0.12 to 2.3 eV. So a high barrier or a small cross-section here doesn't show that the real capture is slow."}, "known_error": "A random sample, of 69 levels of 25 defects, was repeated in HSE06 in a cell about twice as large, at one k-point. In gaps over 2 eV the levels moved by 0.3% of the gap on average, the relaxation energies by 1.5% of their mean and the barriers by 5% of theirs. In narrower gaps those were 1.3%, 7% and 27%, the last mostly in a few cases. Cross-sections typically moved under twofold, but at worst by over 10⁵ (in Ge). By the later, fuller set of those repeats, about one in nine distances between the minima, and one in seven Huang–Rhys factors, moved by 10% or more. Searching 26 crossings in all coordinates changed their barriers by about 20% of their mean, and lowered 5 by over 0.1 eV. In a small cell, VASP's HSE06 repeated 172 sums of the two relaxation energies to 0.3% of their mean in the wider gaps, and to 0.5% in the narrower. In one more it ended in another electronic state, and was 55% higher. A barrier that rests on an extended curve is rough. Searching 47 defects again, with three times the random moves, found a state that was over 0.1 eV lower at 5 of their 154 stable charges (3%), all in oxides.", "definitions": "Q is the mass-weighted distance along the straight line from the higher charge's minimum (x = 0) to the lower's (x = 1). A charge's relaxation energy is its energy at the other's structure above its own minimum. Its phonon energy is from the cell's curvature along Q about that minimum, and its Huang–Rhys factor counts the phonons in its relaxation. A barrier on the curves is the least classical energy at which the two states meet, with the carrier at its band's edge. Tunnelling or a crossing off the line can make a real activation energy far lower, and a repulsive centre's field adds to it. Marcus's is (released − λ)²/4λ, for the mean relaxation energy λ, where the two are within twofold. A capture is inverted if it releases more than the final charge's relaxation energy. Light's energies are vertical ones, between the level and that band's edge. They're given where they lie in the gap and both charges keep the carrier on the defect, and don't show that it glows. A width is at half height, for a Gaussian. It takes one vibration along the line for all those in the cell, and so is narrower than they would give wherever soft and stiff ones both take part. A cross-section is for direct capture by many phonons alone, into one final structure, and is the coefficient over √(3kT/m), with the density-of-states mass. It leaves out capture through excited or hydrogen-like states, other vibrations, Auger capture and light, so a real one can be far larger. The carrier is taken to be in its band, though many oxides trap holes by themselves. A host's atom between the sites, with an empty site beside it, has sometimes just swung aside by about 1 Å, with its bonds whole. A small v is a vacancy.", "band_gap_eV": {"HSE06": 3.14, "DD-r²SCAN": 3.5, "HISS": 3.68, "r²SCAN": 2.61}, "level_above_valence_band_eV": {"HSE06": 0.3, "DD-r²SCAN": 0.41, "HISS": 0.42, "r²SCAN": 0.12}, "distance_between_the_minima_u½Å": {"HSE06": 0.6, "DD-r²SCAN": 0.59, "HISS": 0.68, "r²SCAN": 0.46}, "longest_move_of_an_atom_Å": {"HSE06": 0.04, "DD-r²SCAN": 0.04, "HISS": 0.05, "r²SCAN": 0.03}, "part_of_each_relaxation_energy_from_ions_beyond_the_cell_eV": 0.09, "states": [{"charge": 1, "net_spin_μB": 2, "structure_in_HSE06": "One Ag lies on a 4-fold site of Si, with 4 C at 2.13 to 2.14 Å.", "relaxation_energy_eV": {"HSE06": 0.2, "DD-r²SCAN": 0.2, "HISS": 0.23, "r²SCAN": 0.15}, "phonon_energy_meV": {"HSE06": 51, "DD-r²SCAN": 52, "HISS": 50, "r²SCAN": 53}, "Huang_Rhys_factor": {"HSE06": 2.9, "DD-r²SCAN": 2.9, "HISS": 3.5, "r²SCAN": 1.8}}, {"charge": 0, "net_spin_μB": 3, "structure_in_HSE06": "One Ag lies on a 4-fold site of Si, with 4 C at 2.14 Å.", "relaxation_energy_eV": {"HSE06": 0.21, "DD-r²SCAN": 0.21, "HISS": 0.24, "r²SCAN": 0.17}, "phonon_energy_meV": {"HSE06": 54, "DD-r²SCAN": 55, "HISS": 52, "r²SCAN": 58}, "Huang_Rhys_factor": {"HSE06": 3.0, "DD-r²SCAN": 3.0, "HISS": 3.5, "r²SCAN": 2.2}}], "electron_capture": {"reaction": "Ag_Si(+1) + e⁻ → Ag_Si(0)", "centre": "attractive", "energy_released_eV": {"HSE06": 2.84, "DD-r²SCAN": 3.09, "HISS": 3.26, "r²SCAN": 2.49}, "barrier_on_the_curves_eV": {"HSE06": "over 2.5", "DD-r²SCAN": "over 2.5", "HISS": "over 2.5", "r²SCAN": "over 2.5"}, "Marcus's_barrier_eV": {"HSE06": "over 2.5", "DD-r²SCAN": "over 2.5", "HISS": "over 2.5", "r²SCAN": "over 2.5"}, "emitted_light_eV": {"HSE06": 2.63, "DD-r²SCAN": 2.88, "HISS": 3.03, "r²SCAN": 2.32}, "its_width_at_0_K_eV": {"HSE06": 0.31, "DD-r²SCAN": 0.31, "HISS": 0.32, "r²SCAN": 0.3}, "absorbed_light_that_frees_the_carrier_eV": {"HSE06": 3.04, "DD-r²SCAN": 3.29, "HISS": 3.49}, "doubts_on_the_cross_section": "In HSE06 the capture releases over three times its relaxation energy, where one vibration gives far too little, and other routes usually take over. An attractive centre often captures much faster through its hydrogen-like states.", "direct_multiphonon_cross_section_at_300_K_cm²": {"HSE06": "under 1e-24", "DD-r²SCAN": "under 1e-24", "HISS": "under 1e-24", "r²SCAN": "under 1e-24"}, "in_HSE06": {"coupling_eV_per_u½Å": 0.0094, "coupling_taken_at": "Ag_Si(+1)", "Sommerfeld_factor_at_300_K": 9.5}}, "hole_capture": {"reaction": "Ag_Si(0) + h⁺ → Ag_Si(+1)", "centre": "neutral", "energy_released_eV": {"HSE06": 0.3, "DD-r²SCAN": 0.41, "HISS": 0.42, "r²SCAN": 0.12}, "barrier_on_the_curves_eV": {"HSE06": 0.01, "DD-r²SCAN": 0.06, "HISS": 0.04, "r²SCAN": 0.0}, "Marcus's_barrier_eV": {"HSE06": 0.01, "DD-r²SCAN": 0.05, "HISS": 0.04, "r²SCAN": 0.0}, "emitted_light_eV": {"HSE06": 0.1, "DD-r²SCAN": 0.21, "HISS": 0.19}, "absorbed_light_that_frees_the_carrier_eV": {"HSE06": 0.51, "DD-r²SCAN": 0.62, "HISS": 0.65, "r²SCAN": 0.29}, "direct_multiphonon_cross_section_at_300_K_cm²": {"HSE06": 6.9e-15, "DD-r²SCAN": 3.6e-15, "HISS": 5.4e-15, "r²SCAN": 6e-15}, "its_range_among_the_hybrids_in_decades": 0.3, "in_HSE06": {"coupling_eV_per_u½Å": 0.064, "coupling_taken_at": "Ag_Si(+1)", "Sommerfeld_factor_at_300_K": 1.0, "coefficient_at_300_K_cm³_per_s": 6.3e-08, "cross_section_cm²": {"150 K": 9.2e-15, "450 K": 5.9e-15}, "its_activation_energy_near_300_K_eV": -0.01}}, "agreement_between_methods": {"the_level_lies": {"in the gap's lower half": "HSE06, DD-r²SCAN, HISS and r²SCAN"}, "the_lower_barrier_on_the_curves_is": {"the hole's": "HSE06, DD-r²SCAN, HISS and r²SCAN"}, "the_electron's_capture_is": {"inverted": "HSE06, DD-r²SCAN, HISS and r²SCAN"}, "the_hole's_capture_is": {"inverted": "HSE06, DD-r²SCAN and HISS", "not inverted": "r²SCAN"}, "range_of_λ_among_the_hybrids_as_percent_of_its_mean": 12}, "atoms_in_HSE06": {"orbital_that_takes_the_carrier": "By Löwdin's projections at x = 0.5 and one k-point, which can make like atoms differ, it has 42% on C1 (mostly p), 12% on Ag1 (mostly d) and 5% on C2 (mostly p), and 8% on the half of the atoms that is furthest from the defect.", "bonds_and_near_distances_that_change_most_Å_from_+1_to_0": ["Si4–C1 1.881 → 1.847", "Si3–C1 1.880 → 1.846", "C1–Si5 1.882 → 1.851", "C2–Si1 1.876 → 1.846", "C3–Si2 1.876 → 1.846", "Si6–C5 1.892 → 1.874"], "columns": "atom | place at x = 0, in Å from the defect's middle | move to x = 1, in Å | moments at x = 0 and 1, in μB | Bader charges likewise", "nearest_atoms": ["Ag1 | 0.00 0.00 0.00 | 0.02 0.01 0.00 | 0.34 0.55 | 0.44 0.40", "C1 | 1.74 1.00 -0.71 | 0.03 0.02 -0.01 | -0.04 0.34 | -2.09 -2.33", "C2 | 0.04 -2.00 -0.73 | -0.03 0.00 0.01 | 0.32 0.34 | -2.26 -2.33", "C3 | -1.71 1.04 -0.73 | -0.01 -0.02 0.01 | 0.32 0.34 | -2.26 -2.33", "C4 | 0.04 0.02 2.14 | -0.02 -0.01 0.00 | 0.33 0.34 | -2.27 -2.33", "Si1 | -1.54 -2.68 0.01 | 0.00 0.00 0.00 | 0.03 0.04 | 2.85 2.87", "Si2 | -3.09 0.01 0.01 | 0.00 0.00 0.00 | 0.03 0.04 | 2.85 2.86", "Si3 | 1.55 2.72 0.03 | 0.02 -0.01 -0.02 | 0.00 0.04 | 2.85 2.87", "Si4 | 3.14 -0.02 0.03 | 0.00 0.03 -0.02 | 0.00 0.04 | 2.85 2.86", "Si5 | 1.55 0.90 -2.58 | 0.02 0.01 0.03 | 0.00 0.04 | 2.87 2.88", "C5 | 4.65 0.91 -0.63 | 0.02 0.00 0.00 | -0.01 0.03 | -2.81 -2.85", "Si6 | 6.19 0.01 0.01 | 0.00 0.00 0.00 | 0.00 0.01 | 2.85 2.86"]}, "curves_in_HSE06": {"columns": "x | Q in u½Å | the cell's energy in eV above its own minimum, of Ag_Si(+1) | of Ag_Si(0). Brackets mark a point that the curve leaves out, as one charge's electrons are changing their state there or before it, and a dash one that wasn't obtained.", "points": ["-4.97 | -2.96 | 2.592 | 3.977", "-3.61 | -2.15 | 1.393 | 2.435", "-2.34 | -1.40 | 0.595 | 1.309", "-1.12 | -0.67 | 0.138 | 0.539", "0.00 | 0.00 | 0.000 | 0.122", "0.25 | 0.15 | 0.007 | 0.069", "0.50 | 0.30 | 0.028 | 0.031", "0.75 | 0.45 | 0.063 | 0.008", "1.00 | 0.60 | 0.112 | 0.000", "2.06 | 1.23 | 0.478 | 0.144", "3.17 | 1.89 | (0.908) | 0.607", "4.27 | 2.54 | – | 1.407", "5.41 | 3.22 | – | 2.606"]}, "host_crystal": {"primitive_cell_Å": ["3.0779 0.0000 0.0000", "-1.5390 2.6655 0.0000", "0.0000 0.0000 10.0772"], "supercell_matrix": [[0, 4, 0], [2, -1, -1], [-5, -2, 0]], "nearest_image_Å": 12.3, "means_over_directions_in_r²SCAN": {"optical_permittivity": 6.64, "static_permittivity": 10.0, "mean_longitudinal_optical_phonon_meV": 121}, "masses_of_one_band_and_valley_in_HSE06": {"electron": {"density_of_states": 0.35, "harmonic_mean": 0.34}, "hole": {"density_of_states": 1.6, "harmonic_mean": 0.68}}}, "run_times": ["HSE06 relaxation and search for lower electronic states in our DFT code, 3 runs (160 atoms): 24 to 39 s each on one H200.", "HSE06 in our DFT code: both charges' relaxations, the points of both curves, and the searches for lower electronic states (160 atoms): 190 s on one H200.", "HSE06 relaxation of the perfect supercell, and band edges in the primitive cell, in our DFT code (160 atoms): 12 s on one H200.", "HSE06 electron–phonon couplings with the band edges in our DFT code (160 atoms): 79 s on one H200.", "DD-r²SCAN in our DFT code: both charges' relaxations, the points of both curves, and the searches for lower electronic states (160 atoms): 233 s on one H200.", "DD-r²SCAN relaxation of the perfect supercell, and band edges in the primitive cell, in our DFT code (160 atoms): 17 s on one H200.", "HISS in our DFT code: both charges' relaxations, the points of both curves, and the searches for lower electronic states (160 atoms): 229 s on one H200.", "HISS relaxation of the perfect supercell, and band edges in the primitive cell, in our DFT code (160 atoms): 33 s on one H200.", "r²SCAN in our DFT code: both charges' relaxations, the points of both curves, and the searches for lower electronic states (160 atoms): 886 s on 32 vCPUs (AMD EPYC).", "r²SCAN relaxation of the perfect supercell, and band edges in the primitive cell, in our DFT code (160 atoms): 19 s on 32 vCPUs (AMD EPYC)."]}